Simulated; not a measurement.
{"property": "core-level binding energies and their shifts (XPS)", "surface": "bare Rh(111)", "species": "What this step leaves on the surface.", "step": "Dissociative adsorption, on bare Rh(111): CoCp(CO)₂ dissociates at its bond to CO", "equation": "CoCp(CO)₂ → Co(C₅H₅)(CO)* + CO*", "notation": "A star marks what is bound to the surface. Cp is cyclopentadienyl and CO is carbonyl.", "molecules": ["CoCp(CO)₂, dicarbonyl(cyclopentadienyl)cobalt"], "structure_from": "r²SCAN+rVV10 in our DFT code relaxed it, after a search with a learned potential. In that functional the step's energy is -3.99 eV, where a negative one is downhill. That doesn't show that the step occurs, and the product may have lower forms.", "series": ["Core levels after a step on several surfaces: CoCp(CO)₂ dissociates at its bond to CO, changing the surface", "Core levels after a step on bare Rh(111): CoCp(CO)₂ loses one CO after another, the first as it arrives from the gas, changing the number of ligands already lost"], "slab": "The slab was cut from the bulk crystal, with 4 atomic layers. The lowest 2 are held at the bulk's places. Here its cell has 64 Rh, Co, 7 C, 5 H and 2 O in all, on 0.99 nm², which makes 1.01 of the added species per nm².", "definition": "A binding energy is the energy that takes one electron out of that atom's core shell, with the other electrons relaxed and the nuclei held, as in the main line of an X-ray photoelectron spectrum (XPS). It counts from the Fermi level. For a shift from a gas, the clean face's work function is added. A shift is this line less the other, so that a positive one is a higher binding energy. Its initial-state part is the change in the depth of the shell's Kohn–Sham level without a hole, and its final-state part is the rest, which is negative where the hole is better screened. Satellites, multiplets and vibrations are left out.", "method": "Plane-wave PAW DFT in VASP 6.6.1, in r²SCAN, RPBE and PBEsol, all on that one structure, with a cutoff of 450 eV, real-space projectors, Gaussian smearing of 0.15 eV, a Γ-centred 3×3 mesh, and the Coulomb kernel cut off across the vacuum. The PAW files are Rh, Co, C, H and O. Each energy is the difference of two self-consistent total energies, with and without the hole (ΔSCF). The hole is spherical and has no spin, and the rest of the core is frozen. The runs have no spin. The electron goes to the Fermi level. Our own classical correction, for a charge and its mirror image with the calculated dipole, takes out the repulsion of the hole's periodic images. Charges are Bader's, from critic2, and count the hole's own. They're only a rough guide to a shift, since a hole makes its atom's basin swell, and the border between two atoms of one element moves easily. So a species' gain of Bader electrons overstates what the hole draws from the slab, most of all where its atom is bonded to the surface. A bond here is a distance within about 0.4 Å of the sum of two covalent radii.", "scale": "The calculation gives only differences, so each functional is made to match one measured line of each element, which no shift depends on: Co 2p3/2 at 778.06 eV from the Fermi level in CoTe₂ (as given by Shelke et al., 2025); O 1s at 539.9 eV in H2O gas (as given by Ozaki et al., 2016); C 1s at 290.84 eV in CH4 gas (as given by Wang and Chong, 2025); Rh 3d5/2 at 307.2 eV from the Fermi level in rhodium (as given by the X-Ray Data Booklet).", "known_errors": "Our lab check was on faces of metals, clean and with atoms or small molecules. r²SCAN missed 19 measured shifts of the substrate's own top atoms by 0.07 eV on average, or 20% of their mean size (RPBE by 0.06 eV and PBEsol by 0.06 eV), and by 0.1 at most, and had the right sign in 15 of the 15 of 0.2 eV or more. It missed 34 binding energies by 0.20 eV on average, or 0.05% (RPBE by 0.26 eV and PBEsol by 0.27 eV), and by 0.7 at most. In a change of those from one species or surface to another it missed by 0.29 eV, or 23% of the changes' mean size. That met our own marks. It had no case like this one, with such a species on this sort of substrate, so these values' errors may be larger. A transition metal's own line in a compound is less sure: r²SCAN missed 6 measured shifts of Ti, Cr, Fe and Co between gases by 0.45 eV on average, or 18% (HSE06 by 0.30 eV). The scale of Co is set in a metallic crystal, and carries over to other materials less well. On such scales r²SCAN's binding energies of gases were off from measurements by -0.1 to +0.1 eV for Sn, -1.2 to -0.3 eV for Ti, -1.1 to -0.3 eV for Cr, +0.3 to +0.4 eV for Fe and +0.2 to +0.9 eV for Co (at most 0.3%), and no other element was tested. A distance between such a line and another element's has that error too, and shifts between like compounds should be surer. On the molecules by which we chose the PAW files, r²SCAN's shifts differed on average from those of all-electron PySCF, whose whole core relaxes, by 0.04 eV for Co (5%; 2 molecules; 0.17 eV in the final-state part alone), 0.03 eV for O (2%; 8 molecules; 0.05 eV in the final-state part alone) and 0.05 eV for C (1%; 10 molecules; 0.03 eV in the final-state part alone). No all-electron calculation has tested the frozen core of Rh. In tests on Al, Cu or Ru, a line moved by 0.02 eV on average and 0.07 at most with the holes twice as far apart, at the same coverage (6 holes, in PBEsol); by 0.01 eV on average and 0.02 at most with a finer k-mesh (6 holes, in PBEsol); by 0.04 eV on average and 0.14 at most with a cutoff of 600 eV and exact projectors (6 holes, in r²SCAN). At the top of a tall species the holes' distance moved one by 0.11 eV. No thicker slab of a metal was tested. No shift of a surface species from a free molecule was checked against measurements, and such a one also has the error of the face's vacuum level. The lines are for this coverage, and include the field of the species in the other cells. In three PBEsol tests outside metals, a quarter of the coverage moved a line by 0.14 to 0.37 eV, or 14 to 27% of the species' change to the vacuum level. A line also depends on its structure: bonds 0.02 Å shorter moved one molecule's Hf 4f by 0.22 eV.", "substrate": {"about": "Its own lines are of a hole in a supercell of 64 atoms of the bulk crystal, at the slab's calculated lattice. The scales' crystals have lattices of their own, so even a pure metal's line can differ a little from the one that sets its scale.", "binding_energy_eV": {"Rh 3d5/2": {"r²SCAN": 307.22, "RPBE": 307.22, "PBEsol": 307.22}}, "clean_face's_work_function_eV": {"r²SCAN": 5.14, "RPBE": 4.97, "PBEsol": 5.29}, "work_function_with_the_species_in_r²SCAN_eV": 4.66}, "lines": [{"line": "Co 2p3/2", "atom": "Co1", "which_is": "Co in C6H5CoO, bonded to 6 C, and to 2 Rh of the surface", "atoms_like_it_with_itself": 1, "bond_lengths_ang": {"C": [1.82, 2.05, 2.05, 2.06, 2.06, 2.08], "surface Rh": [2.4, 2.59]}, "height_over_the_clean_face's_outermost_heavy_atom_ang": 2.0, "binding_energy_eV": {"r²SCAN": 778.72, "RPBE": 778.73, "PBEsol": 778.75}, "shifts": [{"from": "free CoCp(CO)2's Co bonded to 7 C", "eV": {"r²SCAN": -2.62, "RPBE": -2.64, "PBEsol": -2.39}, "initial-state_part_in_r²SCAN_eV": 0.63, "final-state_part_in_r²SCAN_eV": -3.25}], "in_r²SCAN": {"bader_charge_without_and_with_the_hole_e": [0.55, 0.39], "species'_gain_of_bader_electrons_with_the_hole": 1.07, "correction_for_the_hole's_images_already_included_eV": 0.0}}, {"line": "O 1s", "atom": "O2", "which_is": "O in C6H5CoO, bonded to C, and to Rh of the surface", "atoms_like_it_with_itself": 1, "bond_lengths_ang": {"C": [1.23], "surface Rh": [2.19]}, "height_over_the_clean_face's_outermost_heavy_atom_ang": 2.1, "binding_energy_eV": {"r²SCAN": 530.73, "RPBE": 530.74, "PBEsol": 530.86}, "shifts": [{"from": "free CoCp(CO)2's O bonded to C", "eV": {"r²SCAN": -3.16, "RPBE": -3.16, "PBEsol": -2.94}, "initial-state_part_in_r²SCAN_eV": 0.07, "final-state_part_in_r²SCAN_eV": -3.23}], "in_r²SCAN": {"bader_charge_without_and_with_the_hole_e": [-1.12, -0.75], "species'_gain_of_bader_electrons_with_the_hole": 0.85, "correction_for_the_hole's_images_already_included_eV": 0.0}}, {"line": "C 1s", "atom": "C3", "which_is": "C in CO, bonded to O, and to 3 Rh of the surface", "atoms_like_it_with_itself": 1, "bond_lengths_ang": {"O": [1.19], "surface Rh": [2.05, 2.07, 2.07]}, "height_over_the_clean_face's_outermost_heavy_atom_ang": 1.4, "binding_energy_eV": {"r²SCAN": 285.27, "RPBE": 285.24, "PBEsol": 285.43}, "shifts": [{"from": "free CoCp(CO)2's C bonded to O and Co", "eV": {"r²SCAN": -2.42, "RPBE": -2.34, "PBEsol": -2.15}, "initial-state_part_in_r²SCAN_eV": 0.62, "final-state_part_in_r²SCAN_eV": -3.04}], "in_r²SCAN": {"bader_charge_without_and_with_the_hole_e": [0.76, 0.05], "species'_gain_of_bader_electrons_with_the_hole": 1.17, "correction_for_the_hole's_images_already_included_eV": 0.0}}, {"line": "C 1s", "atom": "C4", "which_is": "C in C6H5CoO, bonded to O and Co, and to 3 Rh of the surface", "atoms_like_it_with_itself": 1, "bond_lengths_ang": {"O": [1.23], "Co": [1.82], "surface Rh": [2.1, 2.11, 2.33]}, "height_over_the_clean_face's_outermost_heavy_atom_ang": 1.6, "binding_energy_eV": {"r²SCAN": 285.31, "RPBE": 285.31, "PBEsol": 285.5}, "shifts": [{"from": "free CoCp(CO)2's C bonded to O and Co", "eV": {"r²SCAN": -2.38, "RPBE": -2.26, "PBEsol": -2.08}, "initial-state_part_in_r²SCAN_eV": 0.81, "final-state_part_in_r²SCAN_eV": -3.19}], "in_r²SCAN": {"bader_charge_without_and_with_the_hole_e": [0.57, -0.13], "species'_gain_of_bader_electrons_with_the_hole": 1.1, "correction_for_the_hole's_images_already_included_eV": 0.0}}, {"line": "O 1s", "atom": "O5", "which_is": "O in CO, bonded to C", "atoms_like_it_with_itself": 1, "bond_lengths_ang": {"C": [1.19]}, "height_over_the_clean_face's_outermost_heavy_atom_ang": 2.6, "binding_energy_eV": {"r²SCAN": 530.41, "RPBE": 530.43, "PBEsol": 530.51}, "shifts": [{"from": "free CoCp(CO)2's O bonded to C", "eV": {"r²SCAN": -3.48, "RPBE": -3.47, "PBEsol": -3.28}, "initial-state_part_in_r²SCAN_eV": -0.33, "final-state_part_in_r²SCAN_eV": -3.15}], "in_r²SCAN": {"bader_charge_without_and_with_the_hole_e": [-1.13, -0.74], "species'_gain_of_bader_electrons_with_the_hole": 0.9, "correction_for_the_hole's_images_already_included_eV": 0.0}}, {"line": "C 1s", "atom": "C6", "which_is": "C in C6H5CoO, bonded to H, 2 C and Co", "atoms_like_it_with_itself": 5, "bond_lengths_ang": {"H": [1.08], "C": [1.42, 1.42], "Co": [2.05]}, "height_over_the_clean_face's_outermost_heavy_atom_ang": 4.0, "doubt": "The hole draws much of an electron from the slab, although it lies over 4 Å above the surface. That state may be weak in a spectrum, whose main line would then lie higher.", "binding_energy_eV": {"r²SCAN": 284.26, "RPBE": 284.26, "PBEsol": 284.31}, "shifts": [{"from": "free CoCp(CO)2's C bonded to H, 2 C and Co", "eV": {"r²SCAN": -1.51, "RPBE": -1.57, "PBEsol": -1.42}, "initial-state_part_in_r²SCAN_eV": 0.68, "final-state_part_in_r²SCAN_eV": -2.19}], "in_r²SCAN": {"bader_charge_without_and_with_the_hole_e": [-0.1, -1.23], "species'_gain_of_bader_electrons_with_the_hole": 0.84, "range_of_the_like_atoms'_initial-state_shifts_from_this_one_eV": [-0.04, 0.06], "correction_for_the_hole's_images_already_included_eV": -0.04}}, {"line": "Rh 3d5/2", "atom": "Rh7", "which_is": "surface Rh bonded to 9 Rh, and to C and Co of the species", "atoms_like_it_with_itself": 1, "bond_lengths_ang": {"Rh": "2.63 to 2.77", "species C": [2.11], "species Co": [2.59]}, "height_over_the_clean_face's_outermost_heavy_atom_ang": 0.1, "binding_energy_eV": {"r²SCAN": 307.05, "RPBE": 307.03, "PBEsol": 307.02}, "shifts": [{"from": "the substrate's own line", "eV": {"r²SCAN": -0.17, "RPBE": -0.19, "PBEsol": -0.2}, "initial-state_part_in_r²SCAN_eV": -0.34, "final-state_part_in_r²SCAN_eV": 0.17}], "in_r²SCAN": {"bader_charge_without_and_with_the_hole_e": [0.0, -0.12], "correction_for_the_hole's_images_already_included_eV": 0.0}}, {"line": "Rh 3d5/2", "atom": "Rh8", "which_is": "surface Rh bonded to 9 Rh, and to O and C of the species", "atoms_like_it_with_itself": 1, "bond_lengths_ang": {"Rh": "2.62 to 2.77", "species O": [2.19], "species C": [2.33]}, "height_over_the_clean_face's_outermost_heavy_atom_ang": 0.0, "binding_energy_eV": {"r²SCAN": 307.04, "RPBE": 307.02, "PBEsol": 307.03}, "shifts": [{"from": "the substrate's own line", "eV": {"r²SCAN": -0.18, "RPBE": -0.2, "PBEsol": -0.19}, "initial-state_part_in_r²SCAN_eV": -0.24, "final-state_part_in_r²SCAN_eV": 0.06}], "in_r²SCAN": {"bader_charge_without_and_with_the_hole_e": [0.15, 0.01], "correction_for_the_hole's_images_already_included_eV": 0.0}}, {"line": "Rh 3d5/2", "atom": "Rh9", "which_is": "surface Rh bonded to 9 Rh, and to Co of the species", "atoms_like_it_with_itself": 1, "bond_lengths_ang": {"Rh": "2.64 to 2.71", "species Co": [2.4]}, "height_over_the_clean_face's_outermost_heavy_atom_ang": 0.0, "binding_energy_eV": {"r²SCAN": 307.06, "RPBE": 307.04, "PBEsol": 307.04}, "shifts": [{"from": "the substrate's own line", "eV": {"r²SCAN": -0.16, "RPBE": -0.18, "PBEsol": -0.18}, "initial-state_part_in_r²SCAN_eV": -0.25, "final-state_part_in_r²SCAN_eV": 0.09}], "in_r²SCAN": {"bader_charge_without_and_with_the_hole_e": [-0.09, -0.21], "correction_for_the_hole's_images_already_included_eV": 0.0}}, {"line": "Rh 3d5/2", "atom": "Rh10", "which_is": "surface Rh bonded to 9 Rh, and to C of the species", "atoms_like_it_with_itself": 4, "bond_lengths_ang": {"Rh": "2.64 to 2.73", "species C": [2.05]}, "height_over_the_clean_face's_outermost_heavy_atom_ang": 0.1, "binding_energy_eV": {"r²SCAN": 306.91, "RPBE": 306.91, "PBEsol": 306.9}, "shifts": [{"from": "the substrate's own line", "eV": {"r²SCAN": -0.31, "RPBE": -0.31, "PBEsol": -0.32}, "initial-state_part_in_r²SCAN_eV": -0.44, "final-state_part_in_r²SCAN_eV": 0.13}], "in_r²SCAN": {"bader_charge_without_and_with_the_hole_e": [0.04, -0.08], "range_of_the_like_atoms'_initial-state_shifts_from_this_one_eV": [-0.06, 0.04], "correction_for_the_hole's_images_already_included_eV": 0.0}}], "agreement_of_the_functionals": {"shifts_whose_sign_they_agree_on": 10, "shifts_whose_sign_they_disagree_on": 0, "their_mean_span": "0.15 eV, or 9% of the shifts' mean size"}, "clean_face's_top_atoms'_binding_energies_in_r²SCAN_eV": ["Rh bonded to 9 Rh, 0.0 Å deep: 306.79", "Rh bonded to 12 Rh, 2.2 Å deep: 307.41"], "structure": {"about": "In Å, with z along the outward normal. The atoms with lines are numbered, and the rest of the species and the slab's nearest atoms follow.", "cell_ang": [[10.714, 0.0, 0.0], [-5.357, 9.279, 0.0], [0.0, 0.0, 21.0]], "atoms": ["Co1 0.00 0.00 0.00", "O2 2.49 -1.43 0.09", "C3 1.66 3.74 -0.62", "C4 1.53 -0.88 -0.45", "O5 1.66 3.72 0.56", "C6 0.15 -0.50 1.99", "Rh7 0.28 -1.72 -1.92", "Rh8 3.04 -1.74 -2.01", "Rh9 -1.07 0.63 -2.06", "Rh10 1.64 5.28 -1.96", "C 0.45 0.88 1.79", "C -0.71 1.50 1.23", "C -1.71 0.51 1.07", "C -1.18 -0.73 1.53", "H 1.39 1.37 1.99", "H -0.79 2.54 0.95", "H -2.70 0.66 0.67", "H -1.68 -1.69 1.49", "H 0.83 -1.25 2.35", "Rh 0.28 2.92 -1.95", "Rh 3.01 2.92 -1.96", "Rh 1.64 0.61 -1.93", "Rh 4.30 -4.03 -2.06", "Rh -1.01 -4.01 -2.04", "Rh -2.39 1.40 -4.22", "Rh 2.98 -3.24 -4.19", "Rh 4.30 -0.93 -4.19", "Rh -2.38 2.93 -2.05", "Rh 5.68 -1.70 -2.05", "Rh 2.97 7.57 -2.02", "Rh -3.72 0.62 -2.06", "Rh -1.04 -0.92 -4.20", "Rh 0.29 1.39 -4.20", "Rh 1.64 -4.05 -2.05", "Rh 4.34 0.63 -2.05", "Rh 2.98 6.03 -4.20", "Rh 0.29 -3.23 -4.18", "Rh 0.30 6.02 -4.20", "Rh 1.63 -0.92 -4.20", "Rh 1.63 3.71 -4.19"]}, "run_times": ["the ground state of a slab in VASP, in PBEsol and then RPBE and then r²SCAN (79 atoms): 4,987 s on 16 vCPUs (AMD EPYC).", "a core hole of a slab in VASP, in PBEsol and then RPBE and then r²SCAN, 10 runs (79 atoms): 1,764 to 3,029 s each on 16 vCPUs (AMD EPYC, Intel Xeon)."]}